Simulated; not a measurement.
{"formula": "Ti5NbGa4", "space_group": "P4/mmm", "property": "Bader charges", "method": {"name": "r²SCAN, with Bader's analysis of the density", "program": "our DFT code", "known_error": "In our tests on over 100 crystals, our DFT code's and VASP's mean charges of an element differed by 0.01 e in the median, and by about 0.3 e at most, in perchlorates, where our DFT code's match a calculation with all the electrons."}, "notes": ["Sites are numbered by element in the order of the structure's list, and are given only where an element's atoms differ by 0.05 e or more.", "A Bader charge is not an oxidation state: in a salt it's usually smaller, and in an alloy it also counts how the atoms share the space.", "Our own script averages the atoms' charges, and gives any maximum of the density on a bond between two like atoms of a non-metal or metalloid to those atoms.", "Electrons between the atoms, as in an electride, count as an atom's unless the density has a maximum there.", "The remaining notes are on the crystal's structure and ground state.", "r²SCAN can give a metal moments that are too large, or that the real one lacks, and can choose the wrong order."], "structure": {"cell": {"a": 3.334, "c": 14.456}, "sites": [["Ti", "1a", 0, 0, 0], ["Ti", "2g", 0, 0, 0.193], ["Ti", "2g", 0, 0, 0.3935], ["Nb", "1d", 0.5, 0.5, 0.5], ["Ga", "2h", 0.5, 0.5, 0.0964], ["Ga", "2h", 0.5, 0.5, 0.2963]], "relaxed_in": "r²SCAN", "starting_structure": "a calculated one from the Alexandria database"}, "values": {"mean_charges_e": {"Ti": 0.97, "Nb": -0.61, "Ga": -1.06}, "charges_of_unlike_sites_e": {"Ti1": 1.0, "Ti2": 0.98, "Ti3": 0.93, "Ga1": -1.02, "Ga2": -1.1}, "mean_basin_volumes_Å3": {"Ti": 12.1, "Nb": 21.2, "Ga": 19.8}}, "ground_state": {"method": "r²SCAN", "program": "our DFT code", "energy_above_hull_meV_per_atom": 117, "magnetic_order": "ferrimagnetic"}, "run_times": {"this_property": ["Our DFT code, r²SCAN single point with Bader charges (10 atoms, 576 k-points, spin-polarised): 21 s on 16 vCPUs (AMD EPYC)."]}}